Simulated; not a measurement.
{"formula": "DySI", "space_group": "Pmmn", "property": "refractive index and optical absorption", "method": {"name": "r²SCAN+rVV10 by independent particles, moved to HSE06's gap, without excitons, local fields, phonons or spin–orbit coupling", "program": "our DFT code"}, "notes": ["Local fields would lower the index and the absorption most for light polarised perpendicular to its layers. In our tests on four layered semiconductors, that index less the one within the layers was 0.2 to 0.6 too high, so a large birefringence may be half the real one, and a small one many times too small or of the wrong sign. If p, d or f levels of I form a band edge, spin–orbit coupling mixes them, which can brighten a weak or forbidden transition, though not one that parity forbids, and can shrink the spread between polarisations. The 4f electrons of Dy are held in the core, so every transition from or to them is missing, and the real crystal can absorb light below these onsets.", "The onsets share the error of HSE06's gap. In our tests on six semiconductors with 4f electrons in the core, HSE06's gap was narrower than the measured one, mostly an edge of absorption, by 0.35 eV on average and by up to 0.6.", "The remaining notes are on the crystal's structure and ground state.", "Dy is calculated as trivalent, with its 4f electrons held in the core, so their moment and levels are left out. Its PAW file is pslibrary's, regenerated with an added f projector that was set by agreement with VASP.", "The gap in r²SCAN+rVV10 is usually too narrow, but the 4f levels that are left out, above all Pr's and Tb's, can really lie inside a wide gap, and make the real one narrower still.", "With spin–orbit coupling a gap in r²SCAN+rVV10 is usually too narrow, so it needn't be nearer the real one than the gap without.", "The ground state's values with spin–orbit coupling are our DFT code's without it, plus the changes that VASP finds in r²SCAN, since our DFT code can't add it with our PAW files that hold 4f electrons in the core."], "caution": "Some of these results are doubtful; see the notes after them.", "structure": {"origin_choice": 2, "cell": {"a": 4.158, "b": 5.33, "c": 9.15}, "sites": [["Dy", "2a", 0.25, 0.25, 0.1219], ["S", "2b", 0.25, 0.75, 0.0717], ["I", "2b", 0.25, 0.75, 0.6379]], "relaxed_in": "r²SCAN+rVV10", "starting_structure": "a calculated one from the Materials Project"}, "values": {"refractive_index_at_long_wavelengths": 2.18, "electronic_permittivity": 4.75, "refractive_index_at_589_nm": 2.29, "refractive_index_at_589_nm_by_polarisation": {"along a": 2.36, "along b": 2.27, "along c": 2.23}, "birefringence_at_long_wavelengths": 0.095, "birefringence_at_589_nm": 0.121, "abbe_number": 15, "onset_of_direct_absorption_at_1_per_μm_eV": 3.77, "onset_above_band_gap_eV": 0.3, "onset_of_direct_absorption_at_10_per_μm_eV": 3.97, "direct_absorption_at_589_nm_per_μm": 0, "efficiency_of_an_ideal_solar_cell_0.5_μm_thick_by_direct_absorption_percent": 0.4}, "ground_state": {"method": "r²SCAN+rVV10", "program": "our DFT code", "energy_above_hull_meV_per_atom": 0, "magnetic_order_without_4f_moments": "none"}, "notes_on_the_results": {"notes": ["Every transition is moved up by 0.55 eV, which makes the least direct gap 3.48 eV, as in HSE06. That is also its band gap.", "The transition across r²SCAN+rVV10's least direct gap, at Γ, is forbidden or nearly so: its Kane energy 2|p|²/m is under 0.01 eV. The first transition at that point whose mean Kane energy is 1 eV or more lies 0.24 eV higher.", "Some polarisation reaches 1 per μm at 3.73 eV, and at 3.89 eV all of them do, a spread of 0.15 eV. By axis, it is first reached at 3.87 eV along a, 3.73 eV along b and 3.89 eV along c.", "Up to 10 eV, the mean ε₂, smoothed, has peaks of 6.5 at 4.5 eV, 5.7 at 5.8 eV and 7.5 at 7.8 eV.", "Spin–orbit coupling, which is left out, narrows the least direct gap by an estimated 0.18 eV, and may move the onsets by as much.", "The remaining notes are on the crystal's structure and ground state.", "The ground state's band edges weren't searched for again with spin–orbit coupling, so its gap with that may be too wide."], "on_the_method": {"known_error": "We have no test with 4f electrons held in the core, and in our tests on 54 other crystals with direct gaps over 1.2 eV, it missed the refractive index measured below the gap by 3% on average."}}, "run_times": {"this_property": ["Our DFT code, HSE06 single point with band energies (6 atoms, 64 k-points, bands at 4 k-points): 85 s on 16 vCPUs (AMD EPYC).", "Our DFT code, r²SCAN+rVV10 single point with independent-particle optics, 2 runs (6 atoms, 80 k-points): 19 s (1 k-point for the optics, 25 empty bands) and 2.0 min (46 empty bands) on 4 vCPUs (AMD EPYC).", "Together these used 32 vCPU-minutes."]}}